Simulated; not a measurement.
{"step": "AlH(CH3)2* → AlH(CH3)* + CH3*", "covered_by": "CH3*, 10 in the cell, or 8.6 a nm²", "face": "Al₃Sc(111)", "about": "Part of a network of reactions for the thermal atomic layer deposition of Al3Sc on itself. The slab was cut from the crystal at rev-vdW-DF2's lattice (a = 4.094 Å), and is 7.3 Å thick, with its lowest 50% of atoms held and Al and Sc outermost. In rev-vdW-DF2 it had the lowest surface energy of 9 endings of 5 low-index faces that aren't polar, each in its smallest cell, at chemical potentials midway between those of the film's equilibria with its two neighbouring solids. In rev-vdW-DF2's tests of this slab with Cl, CO and an adatom, a finer k-mesh than the energies' moved an energy of adsorption by up to 0.03 eV (2.3%), a wider cell (where the site was the same) by 0.04 eV (2.8%), and more held layers by 0.11 eV (7.6%), where the percentages are of those energies' mean size.", "method": "Plane-wave PAW DFT in our DFT code. rev-vdW-DF2 made the structures and vibrations, from starts that learned potentials proposed, and r²SCAN+rVV10, optB88-vdW and RPBE are single points on those structures. optB88-vdW is close kin to rev-vdW-DF2, so their agreement shows little. RPBE has no dispersion, so it binds large fragments too weakly, to the slab and to each other. A star marks what is adsorbed. Energies are electronic, with no zero-point energy unless they say so. PET-MAD ran with D3 dispersion. The slab is Al48Sc16, with its lowest 32 atoms held, in a cell of 1.16 nm² by 25 Å, with a dipole correction. Its k-mesh is 2×2 shifted for structures and 3×3 shifted for energies, which are extrapolated from a Gaussian smearing of 0.2 eV. Each energy had a search for lower electronic states. rev-vdW-DF2's also tested for a magnet, and the other methods have spin only where it found one. In a bond or a structure the slab's atoms are marked (s) and the layer's (l), and z is from the slab's highest atom under the layer alone. Atoms count as bonded within 1.22 times the sum of their covalent radii plus 0.1 Å, and hollows of different stacking aren't told apart. Wavenumbers are with the slab held still, so by the reduced mass the stretch of a bond to one of its atoms is too low, by up to about half where that atom is much the lighter. The layer is held still too, so the stretch of a heavy atom's bond to one of its light atoms can be several times too low. The layer's copies are spectators, and whatever the equation names is added to them. Every structure has that same count, which stay whole on the slab but are arranged anew, and its energy is taken against the layer alone, as its own search arranged it, which needn't be the lowest way. What is added can squeeze the spectators into the rest of a small cell, which can cost more than on a wide face at this coverage. Only a metal atom that is added, bare or in a complex, may bond to spectators, and not if one of its ligands is their like. Any other bond to one counts as another species, and so as another step. Whether such a layer would form, or last at a process's temperature, isn't tested here. Each reactant and product is at its lowest found, in a cell of its own with the whole layer. But AlH(CH3)2* was sought by landing the free molecule, so a lower form may lie behind a barrier. A path may pass through such a form, and the values still count from the given one.", "the_layer_alone_in_rev-vdW-DF2": {"copies_by_their_bonds": {"C to 1 Al and 1 Sc": 10}}, "search": "The learned potential PET-MAD began 18 scans and 40 guesses with the bonds half made, tried tops in 64 further arrangements of the spectators, and refined the lowest. DFT tried 1 of its lowest paths, and a lower one may exist. Moves between sites, of the spectators too, are taken to be faster than the step.", "known_errors": ["Against 15 barriers of small molecules on Ru, Rh, Ir and NiAl, derived from measurements (three are those of functionals that match molecular beams, one of them RPBE), the mean absolute error was 0.41 eV (46% of the mean size) in rev-vdW-DF2, 0.50 (55%) in r²SCAN+rVV10, 0.35 (39%) in optB88-vdW and 0.16 (18%) in RPBE. On average rev-vdW-DF2 put the 7 from the gas 0.56 eV (77%) too low, the 5 splittings on the surface 0.29 eV (31%) too low and the 3 recombinations 0.28 eV (22%) too high. In rev-vdW-DF2, 29 differences between them of over 0.2 eV (0.87 on average) were 58% off, and 86% had the right sign. So rev-vdW-DF2 missed our pass mark (0.2 eV and 25%, with differences under 50% off and 85% right in sign). RPBE met it. Trends between faces are barely tested. No measured case had a halogen, a precursor or a large ligand, or was on Mo or a silicide.", "In all 26 whole reactions that were checked against tabulated enthalpies (of metal halides, carbonyls and RuO₄), all four methods put the way from the gaseous precursor to the film too far uphill, by a mean 1.6 to 1.9 eV a molecule (47% to 57% of the mean size). Their spread doesn't show this error, and how it's shared among the steps is unknown.", "That check is of clean faces. Among spectators only two values were checked, water's binding among O on Ru and CO's barrier to burning among O on Rh (with 0.44 of a layer, against the measured 0.5), and the mean absolute error was 0.18 eV (20% of the mean size) in rev-vdW-DF2, 0.33 (37%) in r²SCAN+rVV10, 0.18 (21%) in optB88-vdW and 0.27 (30%) in RPBE. These are too few for a pass.", "A lower arrangement may exist. A fragment that is no step's reactant has seldom had such a start.", "Of 161 random states and tops on covered faces, a search twice as long from another seed found one lower by over 0.1 eV for 29 (18%), by 1.12 eV at most, and only a higher one for 25. It found one for 1 of the 2 that had none.", "In 14 random cases with no spin in the narrower cells, VASP's r²SCAN+rVV10 gave the saddles' heights over their two ends within 0.008 eV of this program's on average (1.0% of their mean size), and 0.04 eV at worst."], "outcome": "The top is a saddle that was converged on DFT's forces, with a negative curvature along its mode. DFT relaxations from its two sides gave the structures before and after it. Those could stop at 0.05 eV/Å, so either may be a shelf and no true minimum.", "top_above_the_reactants_eV": {"covered": {"rev-vdW-DF2": 1.5, "r²SCAN+rVV10": 1.33, "optB88-vdW": 1.65, "RPBE": 2.37, "range": "1.04 eV, 61% of their mean size (0.32 eV without RPBE)"}, "clean": {"rev-vdW-DF2": 0.45, "r²SCAN+rVV10": 0.53, "optB88-vdW": 0.42, "RPBE": 0.44}}, "top_above_the_free_molecule_eV": {"covered": {"rev-vdW-DF2": 0.92, "r²SCAN+rVV10": 0.73, "optB88-vdW": 0.93, "RPBE": 2.4, "range": "1.67 eV, 134% of their mean size (0.20 eV without RPBE)", "signs": "agree"}, "clean": {"rev-vdW-DF2": -1.17, "r²SCAN+rVV10": -1.28, "optB88-vdW": -1.17, "RPBE": -0.45}}, "top_above_the_products_eV": {"covered": {"rev-vdW-DF2": 0.46, "r²SCAN+rVV10": 0.36, "optB88-vdW": 0.48, "RPBE": 0.51, "range": "0.15 eV, 33% of their mean size (0.12 eV without RPBE)"}, "clean": {"rev-vdW-DF2": 0.65, "r²SCAN+rVV10": 0.71, "optB88-vdW": 0.62, "RPBE": 0.59}}, "reaction_energy_eV": {"covered": {"rev-vdW-DF2": 1.04, "r²SCAN+rVV10": 0.98, "optB88-vdW": 1.17, "RPBE": 1.85, "range": "0.87 eV, 69% of their mean size (0.19 eV without RPBE)", "signs": "agree"}, "clean": {"rev-vdW-DF2": -0.2, "r²SCAN+rVV10": -0.18, "optB88-vdW": -0.2, "RPBE": -0.15}}, "rise_of_the_top_from_the_clean_face_eV": {"rev-vdW-DF2": 2.09, "r²SCAN+rVV10": 2.01, "optB88-vdW": 2.1, "RPBE": 2.85, "range": "0.84 eV, 37% of their mean size (0.09 eV without RPBE)", "signs": "agree"}, "rates": {"about": "By transition-state theory, at kT/h over the highest in free energy of the top and the two sides, with no tunnelling, diffusion or count of equivalent paths. Where two fragments meet, a constant is per site, and is to be multiplied by both coverages. The adsorbate's atoms vibrate harmonically on a rigid slab, with imaginary modes and those under 50 cm⁻¹ raised to that, which understates the entropy of what is loosely bound. They leave out the layer's own vibrations and the entropy of its arrangements.", "°C": [200, 300, 400], "forward": {"rev-vdW-DF2_zero_point_change_to_the_top_eV": 0.07, "rev-vdW-DF2_prefactor_over_the_top_at_300_°C_per_s": "2.8e+10", "log10_rate_constant_per_s": {"rev-vdW-DF2": [-6.2, -3.3, -1.3], "r²SCAN+rVV10": [-4.4, -1.8, -0.1], "optB88-vdW": [-7.8, -4.6, -2.4], "RPBE": [-15.4, -10.9, -7.8], "range": [11.0, 9.1, 7.7], "range_without_RPBE": [3.4, 2.8, 2.3]}}, "backward": {"rev-vdW-DF2_zero_point_change_to_the_top_eV": 0.0, "rev-vdW-DF2_prefactor_over_the_top_at_300_°C_per_s": "1.2e+12", "log10_rate_constant_per_s": {"rev-vdW-DF2": [7.1, 8.0, 8.6], "r²SCAN+rVV10": [8.2, 8.9, 9.4], "optB88-vdW": [6.9, 7.8, 8.5], "RPBE": [6.6, 7.5, 8.2], "range": [1.6, 1.4, 1.2], "range_without_RPBE": [1.3, 1.1, 0.9]}}, "from_the_gas": {"about": "Of an ideal gas that is trapped at every collision, and then either leaves or takes this step, on 15 sites a nm². It assumes a free way to where the path begins, which may be a ready hole in the layer, so the real chance may be orders of magnitude lower.", "collisions_per_site_and_s_at_10_Pa": [11000.0, 9600.0, 8900.0], "log10_chance_per_collision_if_the_way_in_is_free": {"rev-vdW-DF2": [-17.5, -15.5, -14.1], "r²SCAN+rVV10": [-15.5, -13.8, -12.7], "optB88-vdW": [-17.6, -15.6, -14.2], "RPBE": [-33.2, -28.5, -25.2], "range": [17.7, 14.7, 12.5], "range_without_RPBE": [2.1, 1.8, 1.5]}}}, "in_rev-vdW-DF2": {"apart": {"AlH(CH3)2*": "it lies clear of the slab", "AlH(CH3)*": "Al to 2 Al and 1 Sc; H to 1 Sc", "CH3*": "C to 1 Al and 1 Sc"}, "along_the_path": {"before": {"eV_against_the_top_on_the_structures_mesh": -0.86, "parting_Al1–C2_Å": 2.0, "bonded": "Al to 1 Al and 1 Sc; H to 1 Sc"}, "top": {"eV_against_the_top_on_the_structures_mesh": 0.0, "parting_Al1–C2_Å": 2.8, "bonded": "Al to 2 Al and 1 Sc; C to 1 Al; H to 1 Sc"}, "after": {"eV_against_the_top_on_the_structures_mesh": -0.02, "parting_Al1–C2_Å": 3.33, "bonded": "Al to 1 Al and 1 Sc; C to 1 Al and 1 Sc; H to 1 Sc"}}, "at_the_top": {"bonds_to_the_slab_Å": {"Al1–Al(s)": [2.5, 3.02], "Al1–Sc(s)": [2.95], "C2–Al(s)": [2.12], "H10–Sc(s)": [2.0]}, "own_bonds_Å": {"Al1–C6": 1.98, "Al1–H10": 1.59}, "bader_charge_e": "not given, as its basins were doubtful", "work_function_eV": {"the_layer_alone": 3.47, "with_it": 3.45}, "wavenumbers_cm-1": "52i 110 116 131 193 218 242 263 320 360 558 584 598 622 639 680 993 1178 1219 1394 1400 1401 1425 1970 2845 2925 2974 2988 3023 3059", "to_the_nearest_spectators_Å": ["H10–H(l) 1.67", "H10–H(l) 1.86", "H3–H(l) 2.00"], "structure_Å": "Al1 0.00 0.00 2.03; C2 2.24 1.68 2.00; H3 3.23 1.24 2.20; H4 2.28 2.72 2.33; H5 1.64 1.20 2.80; C6 0.03 -0.51 3.95; H7 0.34 0.34 4.58; H8 0.67 -1.37 4.18; H9 -1.00 -0.76 4.24; H10 -0.84 1.34 1.95; Sc(s) -1.40 1.69 0.06; Al(s) 1.55 1.61 0.00; Al(s) 0.05 -0.79 -0.33; H(l) -2.51 1.34 2.08; H(l) -1.39 3.12 2.14; H(l) 4.36 2.88 2.04"}}, "notes": ["AlH(CH3)2* is bound differently on the clean face (Al to 2 Al and 1 Sc; C to 1 Sc; H to 1 Al and 1 Sc), so the two faces' values are of unlike states."], "doubts": ["Some of these results are doubtful; see the notes after them."], "notes_on_the_results": {"doubts": ["In rev-vdW-DF2 1 of 6 starts of AlH(CH3)2* on the clean face didn't stay as they were. The lowest of those became Al(CH3)2* + H*, 0.02 eV below the given state, which may be short-lived.", "In rev-vdW-DF2 1 of 5 starts of AlH(CH3)* on the clean face didn't stay as they were. The lowest of those became Al(CH3)* + H*, 0.14 eV above the given state, which may be short-lived."]}, "run_times": ["a search for a fragment's layers with the learned potential PET-MAD (128 atoms): 4,426 s on 16 vCPUs (AMD EPYC).", "anneals by molecular dynamics, and relaxations with a learned potential, and not DFT (104 atoms): 67 s on one shared H100.", "relaxations with a learned potential, and not DFT (104 atoms): 1 s on one shared H100.", "rev-vdW-DF2 relaxation of a slab in our DFT code, 5 runs (104 atoms): 49 to 96 s each on 16 vCPUs (AMD EPYC).", "rev-vdW-DF2 single point on a slab in our DFT code, with a search for lower electronic states, 3 runs (104 to 114 atoms): 62 to 258 s each on 16 vCPUs (AMD EPYC, Intel Xeon).", "a search for a fragment's poses with the learned potential PET-MAD (74 atoms): 1,032 s on 16 vCPUs (AMD EPYC).", "a search for a step's saddles with the learned potential PET-MAD, 2 runs (74 to 114 atoms): 1,682 to 2,208 s each on 16 vCPUs (AMD EPYC, Intel Xeon).", "a search for a fragment's poses among spectators with the learned potential PET-MAD (114 atoms): 769 s on 16 vCPUs (AMD EPYC).", "rev-vdW-DF2 search for a saddle and its ends in our DFT code, with the learned potential PET-MAD choosing the steps (114 atoms): 233 s on 16 vCPUs (AMD EPYC).", "r²SCAN+rVV10 single point on a slab in our DFT code, with a search for lower electronic states, 2 runs (104 to 114 atoms): 99 to 105 s each on 16 vCPUs (AMD EPYC).", "optB88-vdW single point on a slab in our DFT code, with a search for lower electronic states, 2 runs (104 to 114 atoms): 35 to 40 s each on 16 vCPUs (AMD EPYC).", "RPBE single point on a slab in our DFT code, with a search for lower electronic states, 2 runs (104 to 114 atoms): 24 to 38 s each on 16 vCPUs (AMD EPYC).", "rev-vdW-DF2 force constants of an adsorbate by finite differences in our DFT code, 2 runs (114 atoms): 332 to 831 s each on 16 vCPUs (AMD EPYC, Intel Xeon)."]}